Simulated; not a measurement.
{"formula": "YFeGe2O7", "space_group": "C2/m", "property": "effective masses", "method": {"name": "r²SCAN+U without spin–orbit coupling or phonons, as the bare bands' conductivity masses, averaged over each edge's carriers at 300 K", "program": "The DFT code and BoltzTraP2 26.3.1"}, "notes": ["A carrier's mass is the harmonic mean over directions.", "The distance to the next band is the least at one k-point, among the states within 0.1 eV of the edge.", "The moments are held in their order, which a real crystal may have lost at 300 K. Another order, even of nearly the same energy, can halve or double a heavy mass.", "Values are capped at 50 mₑ. A heavier mass is only rough, and the interpolation's noise can make it far too light.", "These masses can depend strongly on the U, and with the same U two codes differed by a quarter in one of our tests. Real carriers in such a crystal may hop as small polarons, which are left out.", "The remaining notes are on the crystal's structure and ground state.", "In our tests on oxides, the gap in r²SCAN with a U missed measured ones by 0.5 eV on average, and was about as often too wide as too narrow.", "r²SCAN+U can choose the wrong magnetic order, or give one to a crystal that really has none."], "caution": "Some of these results are doubtful; see the notes after them.", "structure": {"cell": {"a": 10.771, "b": 8.51, "c": 6.712, "beta": 117.62}, "sites": [["Y", "4g", 0, 0.2113, 0], ["Fe", "4h", 0, 0.3034, 0.5], ["Ge", "4i", 0.2208, 0, 0.5158], ["Ge", "4i", 0.3004, 0, 0.0705], ["O", "4i", 0.1302, 0, 0.0296], ["O", "4i", 0.3163, 0, 0.814], ["O", "4i", 0.3674, 0, 0.4641], ["O", "8j", 0.1121, 0.3218, 0.8298], ["O", "8j", 0.1123, 0.1651, 0.4034]], "relaxed_in": "r²SCAN+U (U = 2.5 eV on Fe)", "starting_structure": "a calculated one from the Materials Project"}, "values": {"electron_mass_mₑ": "over 50", "electron_masses_by_direction_mₑ": {"at 11° from a": "over 50", "at 11° from the normal to the ab plane": "over 50", "along b": "over 50"}, "electron_density_of_states_mass_mₑ": 28, "effective_density_of_conduction_states_at_300_K_per_cm3": 3.7e+21, "distance_to_the_next_conduction_band_of_its_spin_eV": 0.0, "hole_mass_mₑ": 12, "hole_masses_by_direction_mₑ": {"along b": 6.4, "along a": 14, "normal to the ab plane": 36}, "hole_density_of_states_mass_mₑ": 10, "effective_density_of_valence_states_at_300_K_per_cm3": 7.9e+20, "distance_to_the_next_valence_band_of_its_spin_eV": 0.0}, "ground_state": {"method": "r²SCAN+U", "program": "dft", "energy_above_hull_meV_per_atom": 24, "magnetic_order": "antiferromagnetic"}, "notes_on_the_results": {"notes": ["Electrons: 70 mₑ at 11° from a, 260 at 11° from the normal to the ab plane and 320 along b, with a harmonic mean of 140. Their density-of-states mass, with all bands and valleys, is 28.1 mₑ. At the edge's own wavevector, the next band of its spin lies 0.02 eV higher. Among the states within 0.1 eV of the edge, that vertical distance falls to zero.", "The magnetic cell is twice as large as the crystal's primitive cell. That folds the bands, so the next band can be the same one, brought from another wavevector."], "on_the_method": {"known_error": "We have no test on magnets or on bands as narrow as its electrons' and holes', whose masses depend strongly on the functional and the U, and whose real carriers often hop as small polarons."}}, "run_times": {"this_property": ["r²SCAN+U single point with band energies, 7 runs (44 atoms, 72 k-points, spin-polarised): from 28 s (bands at 25 k-points) to 3.1 min (bands at 160 k-points) on 16 vCPUs, summing to 14 min.", "BoltzTraP2, band interpolation and Boltzmann transport (44 atoms, 28 bands, 197 irreducible k-points): 9 s on 4 vCPUs (Intel Xeon).", "Together these used 3.6 vCPU-hours."]}}